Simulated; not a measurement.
{"formula": "Ag3MnI2F6", "space_group": "C2/m", "property": "magnetic ordering temperature, exchange couplings and magnons", "method": {"name": "r²SCAN linear response, with a classical Monte Carlo", "program": "The DFT code and UppASD 6.0.2"}, "notes": ["The spins are turned slightly, with all the electrons free to relax, and the energy is mapped on E = −Σ J e·e over pairs of unit vectors, so a positive J favours parallel spins.", "The response leaves out the U with which the crystal was relaxed.", "The Curie–Weiss temperature is much rougher than an ordering temperature, and can have the wrong sign where couplings compete.", "A coupling's neighbours are the number of such pairs that an atom of its first site has, on average.", "The values leave out spin–orbit coupling.", "The remaining notes are on the crystal's structure and ground state.", "r²SCAN+U can choose the wrong magnetic order, or give one to a crystal that really has none."], "caution": "Some of these results are doubtful; see the notes after them.", "structure": {"cell": {"a": 12.724, "b": 6.409, "c": 5.512, "beta": 91.13}, "sites": [["Ag", "2a", 0, 0, 0], ["Ag", "4f", 0.25, 0.25, 0.5], ["Mn", "2d", 0, 0.5, 0.5], ["I", "4i", 0.2055, 0, 0.889], ["F", "4i", 0.3816, 0, 0.3099], ["F", "8j", 0.0604, 0.2967, 0.3175]], "relaxed_in": "r²SCAN+U (U = 1.7 eV on Mn)", "starting_structure": "a calculated one from the Alexandria database"}, "values": {"curie_temperature_K": 22, "mean_field_temperature_K": 26, "curie_weiss_temperature_K": 26, "model_keeps_the_order": true, "magnon_bandwidth_meV": 7.2, "spin_wave_stiffness_meV_Å2": 56, "exchange_stiffness_pJ_per_m": 0.27, "mean_spins_with_what_they_induce_μB": {"Mn": 2.65}, "chief_couplings": [{"pair": "Mn–Mn", "distance_Å": 5.51, "neighbours": 2, "J_meV": 0.49}, {"pair": "Mn–Mn", "distance_Å": 7.12, "neighbours": 4, "J_meV": 0.67}, {"pair": "Mn–Mn", "distance_Å": 8.45, "neighbours": 4, "J_meV": 0.24}, {"pair": "Mn–Mn", "distance_Å": 8.93, "neighbours": 4, "J_meV": 0.07}, {"pair": "Mn–Mn", "distance_Å": 9.08, "neighbours": 4, "J_meV": 0.27}, {"pair": "Mn–Mn", "distance_Å": 12.72, "neighbours": 4, "J_meV": 0.08}, {"pair": "Mn–Mn", "distance_Å": 12.72, "neighbours": 2, "J_meV": 0.03}]}, "ground_state": {"method": "r²SCAN+U", "program": "dft", "energy_above_hull_meV_per_atom": 57, "magnetic_order": "ferromagnetic"}, "notes_on_the_results": {"notes": ["An oxide or a halide without a gap is often a false metal, whose couplings can be far from the real crystal's.", "In this calculation it is a metal.", "All of one atom's couplings add up to: Mn +6.72 meV. The model fades them out between 12 and 24 Å, and each sum is of the faded ones, though the chief couplings are given whole.", "In the model this order is stable against every small turn, so no spiral, canting or other order lies lower.", "The magnons are from linear spin-wave theory without anisotropy. Their stiffness is the geometric mean of three principal values that run from 36 to 83 meV Å². The higher magnons would be broadened by the electrons' spin flips.", "The response is on a k-mesh of 384 points, with a smearing of 0.1 eV.", "A metal's distant couplings converge slowly. In our test on 142 metals of up to 16 atoms, by the force theorem, a k-mesh 1.5 times as fine, with the couplings faded out by 36 Å, changed the mean-field temperature by a median 1%. It changed those stiffnesses and magnon speeds that we would give as values by a median 3%, and one in ten by over 14%, and it reversed the order's stability against small turns in 9 of the metals.", "The remaining notes are on the crystal's structure and ground state.", "The ground state's Fermi level lies about 0.6 eV below a gap of about 1.1 eV, with 1 hole between them for every 12 atoms.", "The crystal comes out as a metal with its U, which suits insulators: a U favours moments, and an order of charges or orbitals that would open a gap can be missed."]}, "run_times": {"this_property": ["r²SCAN single point (12 atoms, 80 k-points, spin-polarised, light settings): 14 s on 4 vCPUs (AMD EPYC).", "r²SCAN single point with exchange couplings (12 atoms, 384 k-points, spin-polarised): 12 min on 8 vCPUs (Intel Xeon).", "UppASD, classical Heisenberg Monte Carlo temperature scan with the model's ground state and spin waves (1 spin and 132 couplings per cell, supercells of some thousands of spins): 2.5 min on 2 vCPUs (AMD EPYC).", "Together these used 1.7 vCPU-hours."]}}